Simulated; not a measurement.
{"formula": "MnCoB2", "space_group": "Pmn2_1", "property": "magnetocrystalline anisotropy and orbital moments", "method": {"name": "r²SCAN with spin–orbit coupling, in the projected form, by second variation, summed by tetrahedra, without the spins' canting", "program": "dft", "known_error": "On 20 ferromagnetic metals in our tests, given their measured structures and orders, it had the measured easy direction for 16 and the anisotropy constant within a factor of two for 10, but another order can reverse its sign. r²SCAN has no unique form for spins that can tilt. On 60 random magnets with small cells, in the DFT code but with smearing, older PAW data and coarser k-meshes, the spin–orbit part in its multicollinear form, which we trust less, differed from the projected form's by a median of 21%, and had the other sign for 6."}, "notes": ["In the calculated order, spins are parallel out to 2.61 Å, and opposed in all of the Co–Co pairs at 2.64 Å and in none of the Co–Mn pairs at 2.82 Å. The real crystal's pattern can be another.", "The anisotropy is for 0 K, and includes the dipolar energy. We haven't tested the orbital moments against measurements.", "An element's sites are numbered as they come in the structure.", "The remaining notes are on the crystal's structure and ground state.", "r²SCAN puts the magnetic metals Cr, Fe and Co too low in energy beside many of their compounds, so one that has been made can seem unstable, most of all where that element is among its competing phases.", "r²SCAN can give a metal moments that are too large, or that the real one lacks, and can choose the wrong order."], "caution": "The crystal's structure or ground state is in some doubt; see the notes after the results.", "structure": {"cell": {"a": 2.995, "b": 5.328, "c": 4.017}, "sites": [["Mn", "2a", 0, 0.0701, 0], ["Co", "2a", 0, 0.5767, 0.2573], ["B", "2a", 0, 0.2268, 0.4986], ["B", "2a", 0, 0.705, 0.7625]], "relaxed_in": "r²SCAN", "starting_structure": "a calculated one from the Open Quantum Materials Database"}, "values": {"anisotropy_constant_MJ_per_m3": 0.17, "anisotropy_energy_meV_per_magnetic_atom": 0.017, "easy_axis": "b", "hard_axis": "a", "direction_is_clear_of_the_k_point_error": true, "orbital_moments_μB": {"spins along b": {"Mn": 0.019, "Co": 0.016}, "spins along c": {"Mn": 0.011, "Co": 0.027}}}, "ground_state": {"method": "r²SCAN", "program": "dft", "energy_above_hull_meV_per_atom": 43, "magnetic_order": "antiferromagnetic", "kind_of_order_is_decided_in_this_method": false}, "notes_on_the_results": {"notes": ["Spin–orbit coupling is added to the collinear state by second variation. In r²SCAN the spin moments within atomic spheres are Mn ±2.24, Co ±0.54, B1 ±0.08, B2 ±0.05 μB. The magnetic atoms are taken to be those of Mn and Co.", "The easiest direction is b. Spins along c cost 0.0172 meV per magnetic atom more, and along a, the hardest, 0.0562. The barrier between the first two is K = 0.172 MJ/m³, to within about 0.015 from the k-points and how they are summed.", "In meV per magnetic atom, the energy along c less that along b is made of +0.066 from spin–orbit coupling in second variation with smearing, +0.002 from removing the smearing and −0.050 from the dipolar fields between the atoms (without a sample's shape). Half the change in each element's spin–orbit energy is Mn +0.075, Co −0.010, B +0.000. That splits what two elements cause together equally between them, and would add up to the first part if second order were exact.", "Orbital moments are means over a site's atoms, projected on orthogonalised (Löwdin) atomic orbitals, in second variation, and positive where parallel to the atom's spin.", "The dipolar part is summed over the spin density of the run without spin–orbit coupling. It leaves out each atom's field on itself, taking an atom to be all the points that lie nearest to it.", "In its projected form, r²SCAN sees the spin density only along the direction that is being tested, so a tilt of the spins away from that direction has no exchange field. Symmetry lets the spins cant when they lie along some of these directions. The projected form leaves out the energy of that canting, which can exceed the whole anisotropy, and reverse its sign.", "The finest k-mesh has 2,880 points. The directions' energies are summed on it by tetrahedra, which have no smearing but converge more slowly with the k-mesh. The density, the spin and orbital moments and the elements' shares have a Gaussian smearing of 0.1 eV. The PAW data and the cutoff, of 561 eV, are the defaults of the DFT code.", "The remaining notes are on the crystal's structure and ground state.", "The magnetic order is undecided, since the lowest states are too close to rank with confidence."]}, "run_times": {"this_property": ["r²SCAN single point (16 atoms, 360 k-points, spin-polarised): 22 s on 8 vCPUs (Intel Xeon).", "NumPy and SciPy, dipolar sum over the spin density: 4 s on 8 vCPUs (Intel Xeon).", "r²SCAN single point with force-theorem magnetic anisotropy, continued from the converged state (16 atoms, 360 k-points, 2,880-point k-mesh for the non-self-consistent bands, spin-polarised): 8.0 min on 8 vCPUs (Intel Xeon).", "Together these used 67 vCPU-minutes."]}}